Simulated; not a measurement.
{"formula": "Al0.5Y0.5B2", "space_group": "P6/mmm", "property": "random alloy", "of": {"alloy": "Al1-xYxB2", "x": 0.5}, "method": {"name": "r²SCAN on a special quasirandom cell of 60 atoms, at 0 K and without the entropy of mixing", "program": "The DFT code, and icet 4.0 for the arrangement", "known_error": "We have no test on such alloys, and in our tests on eight alloys of two metals, the mixing energy missed the measured or fitted one by 17 meV per atom on average, and by 48 in Cu–Au."}, "notes": ["Neither end member was found to have moments, and the cell was calculated without spin.", "The distances are means over each shared site's 12 nearest atoms in the structure that is given, and leave out any bond that the cell has formed since."], "caution": "Some of these results are doubtful; see the notes after them.", "structure": {"cell": {"a": 3.111, "c": 3.892}, "sites": [[{"Al": 0.5, "Y": 0.5}, "1a", 0, 0, 0], ["B", "2d", "1/3", "2/3", 0.5]], "relaxed_in": "r²SCAN", "starting_structure": "one between the relaxed AlB2 and YB2, both begun in the structure of AlB2, which is a calculated one from the Materials Project"}, "values": {"mixing_energy_meV_per_atom": 57.1, "interaction_parameter_eV_per_shared_site": 0.685, "formation_energy_eV_per_atom": -0.28, "density_g_per_cm3": 4.05, "volume_Å3_per_atom": 10.87, "volume_above_vegards_law_percent": 6.7, "mean_lengths_of_the_given_structures_bonds_Å": {"Al–B": 2.68, "Y–B": 2.66}}, "ground_state": {"method": "r²SCAN", "program": "dft", "energy_above_hull_meV_per_atom": 270}, "notes_on_the_results": {"notes": ["The cell didn't keep the structure that is given, since its atoms moved up to 0.9 Å from their sites, so its values are those of a distorted form.", "Among measured and predicted phases the hull is of YB4 (P4/mbm) and Al, and lies 213 meV per atom below the end members in this structure, from which the mixing energy is taken.", "The mixing energy takes the end members on the cell's own k-points, and would be 57.2 meV per atom with them on their usual meshes. In our tests on small cells of metals, the k-points left errors of up to 4 meV per atom in the mixing energy.", "The structure is the supercell's average, in AlB2's symmetry, and the atoms lie up to 0.90 Å from its sites. A learned potential took the relaxation's first steps, and DFT finished it.", "The formation energy is relative to fcc Al, hcp Y (ferromagnetic in r²SCAN, unlike the real metal; the moments lower that metal by about 40 meV per Y atom) and α-rhombohedral B.", "Another structure of this formula, one built by analogy with a form of HoAlB₄, in space group Pbam, lies 257 meV per atom below the crystal. That structure has a formation energy of −0.537 eV per atom and 10.2 Å³ per atom, and is listed with 24 atoms in its primitive cell. On its own mesh of k-points, that structure's gap is zero in r²SCAN."]}, "run_times": {"this_property": ["r²SCAN single point, 3 runs (3 atoms): from 3 s (1,584 k-points, spin-polarised, light settings) to 5 s (448 k-points, spin-polarised) on 4 vCPUs (Intel Xeon), summing to 12 s.", "r²SCAN relaxation, 2 runs (3 atoms): 5 s (1,764 k-points, 5 steps) and 16 s (9,680 k-points, 7 steps) on 4 vCPUs.", "r²SCAN single point with band energies (3 atoms, 2,028 k-points, bands at 580 k-points): 11 s on 4 vCPUs (AMD EPYC 7R43).", "The learned potential PET-MAD, first guess at the structure, which DFT may not use (3 atoms): 14 s on 4 vCPUs (Intel Xeon).", "r²SCAN single point, 7 runs (3 atoms): from 5 s (1,089 k-points, light settings) to 32 s (3,000 k-points) on 4 vCPUs (AMD EPYC), summing to 83 s.", "r²SCAN single point (60 atoms, 150 k-points): 79 s on 16 vCPUs (AMD EPYC).", "r²SCAN relaxation, 4 runs (3 atoms): from 5 s (448 k-points, 2 steps) to 16 s (6,800 k-points, 5 steps) on 4 vCPUs (AMD EPYC), summing to 36 s.", "r²SCAN relaxation (60 atoms, 4×4×4 k-mesh, 6 steps): 77 s on 16 vCPUs (AMD EPYC).", "r²SCAN single point with band energies (3 atoms, 1,440 k-points, bands at 414 k-points): 7 s on 4 vCPUs (AMD EPYC).", "The learned potential PET-MAD, relaxations of the shaken end members, with the choice of their supercell (60 atoms): 27 s on 4 vCPUs (Intel Xeon).", "icet and the learned potential PET-MAD, search for a special quasirandom structure, and its relaxation to start DFT from (60 atoms): 33 s on 4 vCPUs (Intel Xeon).", "r²SCAN relaxation, unconverged (60 atoms, 4×4×4 k-mesh, 6 steps): 90 s on 16 vCPUs (AMD EPYC).", "Together these used 82 vCPU-minutes.", "Its runs, timed or not, include those on its pure end members."]}}